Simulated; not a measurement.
{"formula": "TiNb5Mn6", "space_group": "Immm", "property": "electric field gradients and quadrupole couplings", "method": {"name": "r²SCAN", "program": "dft", "known_error": "In our tests on 74 crystals, 83 quadrupole couplings of various elements lay typically 10% from the measured ones, and within 25% four times in five, though small ones can be far off."}, "caution": "Some of these results are doubtful; see the notes after them.", "structure": {"cell": {"a": 4.294, "b": 6.072, "c": 12.882}, "sites": [["Ti", "2a", 0, 0, 0], ["Nb", "2d", 0.5, 0, 0.5], ["Nb", "4i", 0, 0, 0.3329], ["Nb", "4j", 0.5, 0, 0.1641], ["Mn", "4h", 0, 0.2501, 0.5], ["Mn", "8l", 0, 0.2499, 0.1666]], "relaxed_in": "r²SCAN", "starting_structure": "a guess, made by putting other elements into another crystal's structure, and relaxing or resizing it with learned potentials"}, "values": {"sites": null}, "ground_state": {"method": "r²SCAN", "program": "dft", "energy_above_hull_meV_per_atom": 30, "magnetic_order": "none"}, "notes_on_the_results": {"notes": ["The gradients are for atoms at rest. Vzz is the tensor's principal value of largest size, in 10²¹ V/m², and η its asymmetry. C_Q is the size of eQVzz/h, for ⁹³Nb, which has spin 9/2 and Q = −320 mb (Stone, IAEA, INDC(NDS)-0833, 2021). A site's number counts its element's sites in the structure's order. None is given as a value, since a gradient at Nb didn't settle.", "At Nb1, Vzz = −0.35 along a and η = 0.71, so ⁹³Nb has C_Q = 2.73 MHz and its highest NQR line at 0.435 MHz. A coarser mesh of k-points changes it by 23%.", "The gradient at Nb2 didn't settle, since its Vzz of about −0.10 changes by 0.12 on a coarser mesh of k-points.", "The gradient at Nb3 didn't settle, since its Vzz of about −0.19 changes by 0.14 on a coarser mesh of k-points.", "By Löwdin's projections, Nb1's d orbitals hold 4.40 electrons, and dxy + dx²−y² − (dxz + dyz)/2 − dz² is −0.02, with z along the axis of Vzz. These counts move charge from anions to cations, so they compare only between sites with like neighbours, and to about 0.03 electron. A positive imbalance makes Vzz more positive, but uneven p orbitals, which aren't counted, often outweigh it.", "Vzz at other sites: Ti +0.09, Mn1 +0.30, Mn2 −0.25.", "At another element's site that isn't called unsure, a coarser mesh of k-points may change the gradient by up to a quarter, or by 0.04 × 10²¹ V/m² where it is small."]}, "run_times": {"this_property": ["r²SCAN single point with electric field gradients (12 atoms, 1,125 k-points): 16 s on 16 vCPUs (AMD EPYC).", "r²SCAN single point with electric field gradients (12 atoms, 540 k-points): 31 s on 4 vCPUs (AMD EPYC).", "r²SCAN single point (12 atoms, 540 k-points): 47 s on 4 vCPUs (AMD EPYC).", "Together these used 9.5 vCPU-minutes."]}}